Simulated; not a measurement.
{"formula": "VSiTe3", "space_group": "P-1", "property": "magnetic ground state among collinear orders", "method": {"name": "r²SCAN+rVV10", "program": "dft", "known_error": "On metals of V to Ni other than oxides and halides in our tests, it told rightly whether a magnet has a net moment or is an antiferromagnet in 82 of 96, made strong magnets' net moments 14% too large on average, and gave moments to 13 of 22 that have no magnetic order. Its competing phases and elements may have used any of our builds. Put on one zero, their energies agreed within 0.13 meV per atom in nine of ten, but about one magnetic run in fifty ended in another state."}, "notes": ["The moments are spins alone, and a site's is that within a sphere whose radius is about 0.4 of its atom's shortest bond.", "A label such as Te1 counts that element's sites, in the structure's order.", "The values with spin–orbit coupling rest on a further run, with no atom moved and the spins started along c. All the others leave it out.", "The polarisation is averaged over about 0.1 eV.", "Moments that are too large can reverse the polarisation's sign, as they do in iron.", "In our tests, without rVV10, r²SCAN made most magnetic metals' net moments too large, a few by over half. A weak moment can be several times too large, and even a large one may not be real."], "caution": "Some of these results are doubtful; see the notes after them.", "structure": {"cell": {"a": 6.815, "b": 6.821, "c": 7.806, "alpha": 64.31, "beta": 64.74, "gamma": 61.28}, "sites": [["V", "2i", 0.1554, 0.154, 0.0022], ["Si", "2i", 0.4419, 0.4454, 0.1684], ["Te", "2i", 0.0584, 0.4156, 0.2503], ["Te", "2i", 0.2373, 0.9394, 0.7358], ["Te", "2i", 0.4198, 0.7732, 0.25]], "relaxed_in": "r²SCAN+rVV10", "starting_structure": "a calculated one from the Alexandria database"}, "values": {"magnetic_order": "ferromagnetic", "kind_of_order_is_decided_in_this_method": false, "net_moment_μB_per_formula_unit": 2.02, "magnetisation_T": 0.17, "site_moments_μB": {"V": 2.1, "Te1": -0.07, "Te2": -0.09, "Te3": -0.07}, "spin_polarisation_at_fermi_level_percent": 80, "with_spin_orbit": {"sizes_of_spin_moments_μB": {"V": 2.14}, "net_spin_moment_μB_per_formula_unit": 2.1}, "without_it_on_the_same_k_points": {"sizes_of_spin_moments_μB": {"V": 2.1}, "net_spin_moment_μB_per_formula_unit": 2.02}, "list_of_orders": [{"order": "spins opposed in 1/3 of the V–V pairs at 3.97 Å and none at 6.81 Å", "energy_meV_per_magnetic_atom": -9.7}, {"order": "spins opposed in 1/3 of the V–V pairs at 3.97 Å and all at 6.81 Å", "energy_meV_per_magnetic_atom": -8.5}, {"order": "spins opposed in 2/3 of the V–V pairs at 3.97 Å and none at 6.81 Å", "energy_meV_per_magnetic_atom": -7.5}, {"order": "spins opposed in 2/3 of the V–V pairs at 3.97 Å and all at 6.81 Å", "energy_meV_per_magnetic_atom": -6.7}, {"order": "spins opposed in all of the V–V pairs at 3.97 Å and all at 6.81 Å", "energy_meV_per_magnetic_atom": -5.3}, {"order": "parallel spins", "energy_meV_per_magnetic_atom": 0}]}, "ground_state": {"method": "r²SCAN+rVV10", "program": "dft", "energy_above_hull_meV_per_atom": 25}, "notes_on_the_results": {"notes": ["By their coarse meshes of k-points, the list's energies can be several meV off.", "The crystal's relaxation began in space group R-3 with 10 atoms in the primitive cell, and didn't keep that symmetry.", "The magnetic order is undecided, since the lowest states are too close to rank with confidence. One of them has opposed spins and no net moment, and the values are for another.", "This is the lowest state found from 14 collinear starts. The list's distances and energies, per V, are from rougher runs with fewer k-points, on the structure to which parallel spins first relaxed. With the two compared states relaxed and with the full k-points, the best other state lies 1.7 meV per V higher. The list leaves out further states, from −3.2 up.", "Parallel spins gain 18.2 meV per V by a distortion that changes the crystal's symmetry, to which an opposed order led, and the comparison allows for that.", "It isn't a half-metal: the minority spin has a gap of 0.90 eV, but the Fermi level lies 0.08 eV below it."]}}